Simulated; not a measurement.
{"formula": "Sc3IrC4", "space_group": "Immm", "property": "Seebeck coefficient against doping and temperature", "of": {"carriers": "electrons"}, "method": {"name": "Boltzmann equation at a constant relaxation time, on r²SCAN's bands with spin–orbit coupling", "program": "The DFT code and BoltzTraP2 26.3.1", "known_error": "In our tests on six undoped semimetals at 300 K, it had the wrong sign in four, and missed the measured coefficients by 9 to 177 μV/K. In later tests with the DFT code on ScAs and WSi₂, whose bands overlap by over 1 eV, it had the right signs, and missed their small coefficients by up to 7 μV/K. Our only test on a doped crystal whose bands overlap by over 0.1 eV in r²SCAN was Cu₃SbSe₄, which is really a semiconductor, and there it missed measured coefficients by up to 340 μV/K."}, "notes": ["Each mass is that of one parabolic band with as many electrons and the same conductivity or Seebeck coefficient. Those are of the electrons alone, and count the undoped crystal's own among them.", "The values without an axis are for grains of all orientations side by side.", "While one sign of carrier conducts, the coefficient depends on how the relaxation time changes with energy, and not on its length. The second set of values has scattering in proportion to the density of states, which in doped crystals missed measurements by more, nearly always falling short, and sometimes had the wrong sign. Among undoped semimetals it had the measured sign in CoSi, NbP, NbAs, TaAs and ScAs, but on r²SCAN's bands not in Fe₂VAl.", "Doping only moves the Fermi level in the static crystal's bands, which is crude at 10²¹ per cm³. Phonon drag and polarons are left out, and whether the crystal can be so doped or so heated isn't calculated.", "The remaining notes are on the crystal's structure and ground state.", "A measured crystal that otherwise matches it is reported with a distortion to a lower symmetry, which the calculated one lacks."], "caution": "Some of these results are doubtful; see the notes after them.", "structure": {"cell": {"a": 3.447, "b": 4.432, "c": 12.187}, "sites": [["Sc", "2a", 0, 0, 0], ["Sc", "4j", 0.5, 0, 0.3094], ["Ir", "2c", 0.5, 0.5, 0], ["C", "8l", 0, 0.3364, 0.3722]], "relaxed_in": "r²SCAN", "starting_structure": "a calculated one from the Materials Project"}, "values": {"net_doping_per_cm3": [1e+18, 1e+19, 1e+20, 1e+21], "seebeck_coefficient_microvolt_per_K": {"300 K": [8, 8, 8, 9], "600 K": [15, 15, 15, 17], "900 K": [20, 20, 20, 22]}, "seebeck_coefficient_with_scattering_by_density_of_states_microvolt_per_K": {"300 K": [18, 18, 18, 21], "600 K": [28, 29, 29, 30], "900 K": [32, 32, 32, 32]}, "seebeck_coefficient_by_axis_microvolt_per_K": {"a": {"300 K": [3, 3, 3, 3], "600 K": [5, 5, 5, 5], "900 K": [7, 7, 7, 7]}, "b": {"300 K": [12, 12, 12, 15], "600 K": [23, 23, 23, 27], "900 K": [31, 31, 32, 36]}, "c": {"300 K": [5, 5, 5, 2], "600 K": [9, 9, 9, 7], "900 K": [14, 14, 14, 12]}}, "conductivity_over_relaxation_time_1e18_per_ohm_m_s": {"300 K": [240, 240, 240, 230], "600 K": [240, 240, 240, 230], "900 K": [240, 240, 240, 230]}, "conductivity_over_relaxation_time_by_axis_1e18_per_ohm_m_s": {"a": {"300 K": [300, 300, 300, 290], "600 K": [300, 300, 300, 290], "900 K": [300, 300, 300, 300]}, "b": {"300 K": [390, 390, 380, 360], "600 K": [380, 380, 380, 360], "900 K": [380, 380, 370, 350]}, "c": {"300 K": [51, 51, 51, 50], "600 K": [52, 52, 52, 51], "900 K": [53, 53, 53, 52]}}, "undoped_seebeck_coefficient_microvolt_per_K": {"300 K": 8, "600 K": 15, "900 K": 20}, "undoped_seebeck_coefficient_with_scattering_by_density_of_states_microvolt_per_K": {"300 K": 18, "600 K": 28, "900 K": 32}, "undoped_seebeck_coefficient_by_axis_microvolt_per_K": {"a": {"300 K": 3, "600 K": 5, "900 K": 7}, "b": {"300 K": 12, "600 K": 23, "900 K": 31}, "c": {"300 K": 5, "600 K": 9, "900 K": 14}}, "undoped_conductivity_over_relaxation_time_1e18_per_ohm_m_s": {"300 K": 240, "600 K": 240, "900 K": 240}, "undoped_conductivity_over_relaxation_time_by_axis_1e18_per_ohm_m_s": {"a": {"300 K": 300, "600 K": 300, "900 K": 300}, "b": {"300 K": 390, "600 K": 380, "900 K": 380}, "c": {"300 K": 51, "600 K": 52, "900 K": 53}}, "undoped_carriers_of_each_sign_per_cm3": {"300 K": 3.9e+21, "600 K": 4e+21, "900 K": 4.1e+21}, "fermi_level_above_the_conduction_band_bottom_eV": {"300 K": [0.8, 0.8, 0.8, 0.83], "600 K": [0.79, 0.79, 0.8, 0.83], "900 K": [0.79, 0.79, 0.79, 0.83]}, "conductivity_mass_in_electron_masses": {"300 K": [0.98, 0.98, 0.99, 1.1], "600 K": [0.99, 0.99, 1.0, 1.1], "900 K": [1.0, 1.0, 1.0, 1.1]}, "seebeck_mass_in_electron_masses": {"300 K": [0.42, 0.42, 0.42, 0.46], "600 K": [0.46, 0.46, 0.46, 0.51], "900 K": [0.51, 0.51, 0.51, 0.55]}, "overlap_of_these_bands_eV": 1.28}, "ground_state": {"method": "r²SCAN", "program": "dft", "energy_above_hull_meV_per_atom": 0, "magnetic_order": "none"}, "notes_on_the_results": {"notes": ["The undoped crystal's own electrons and holes change the coefficient by 10 μV/K or more up to 10²¹ per cm³ at 300 K, up to 10²¹ at 600 K and up to 10²¹ at 900 K, and the second set's often at heavier doping and lower temperature too. Those values, of which some even have their sign reversed, hang on the overlap, and on giving electrons and holes the same relaxation time. r²SCAN can close a real gap.", "The bands have an overlap of 1.28 eV, against an overlap of 1.31 eV without spin–orbit coupling. A narrow gap or an overlap can change much with the method, and these results with it.", "Within 0.3 eV of their bottom, the conduction bands have minima at the zone-boundary point k = (0.5, 0, 0.5) (one valley). Here k is in the reciprocal axes of the conventional cell. Valleys with a barrier of under 15 meV between them count as one.", "BoltzTraP2 interpolated the bands from 681 k-points that symmetry leaves distinct, and misses further points in and around the overlap by about 3 meV.", "If the real crystal has a gap, even HSE06 may leave it too narrow or closed, since the structure was relaxed without one, which can move the bonds that set it.", "The undoped values hang on the overlap, and the coefficient above all on the assumption that electrons and holes have the same relaxation time.", "No doping that was calculated gives the coefficient the carriers' own sign, so they have no power factor."]}, "run_times": {"this_property": ["r²SCAN+SOC single point with band energies, 4 runs (8 atoms, 576 k-points): from 16 s (bands at 80 k-points) to 23 s (bands at 255 k-points) on 16 vCPUs (AMD EPYC), summing to 78 s.", "BoltzTraP2, band interpolation and Boltzmann transport (8 atoms, 8 bands, 681 irreducible k-points): 33 s on 4 vCPUs (AMD EPYC).", "BoltzTraP2, band interpolation and search for valleys (8 atoms, 8 bands, 681 irreducible k-points): 28 s on 4 vCPUs (AMD EPYC).", "Together these used 25 vCPU-minutes."]}}